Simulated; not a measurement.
{"formula": "In2HfF6", "space_group": "P-3m1", "property": "band gap", "method": {"name": "HSE06, without phonons or spin–orbit coupling, but for the values that name the coupling", "program": "dft", "known_error": "In our tests on 31 oxides and halides of Zn, Cd, Ga, In, Ge, Sn or Sb, HSE06's gap was nearly always narrower than the measured one, by 0.55 eV on average."}, "notes": ["The change that spin–orbit coupling makes to the gap is from HSE06 made self-consistent with it."], "values": {"band_gap_eV": 1.4, "gap_type": "indirect", "valence_top_at": "Γ", "conduction_bottom_at": "K", "least_direct_gap_eV": 2.59, "least_direct_gap_at": "Γ", "band_gap_with_spin_orbit_eV": 1.39, "least_direct_gap_with_spin_orbit_eV": 2.44}, "structure": {"cell": {"a": 5.722, "c": 6.369}, "sites": [["In", "2d", "1/3", "2/3", 0.4284], ["Hf", "1a", 0, 0, 0], ["F", "6i", 0.1637, 0.8363, 0.1833]], "relaxed_in": "r²SCAN+rVV10", "starting_structure": "a calculated one, made by putting other elements into a structure from the Materials Project or the Crystallography Open Database and relaxing it with the learned potential PET-OMat"}, "ground_state": {"method": "r²SCAN+rVV10", "program": "dft", "energy_above_hull_meV_per_atom": 66, "band_gap_eV": 1.05, "band_gap_with_spin_orbit_eV": 1.04, "magnetic_order": "none"}, "run_times": {"this_property": ["HSE06 single point with band energies (9 atoms, 5×5×5 k-mesh, bands at 3 k-points): 23 s on 16 vCPUs (AMD EPYC).", "HSE06 single point (9 atoms, 18 k-points): 6 s on 16 vCPUs (AMD EPYC).", "HSE06+SOC single point (9 atoms, 18 k-points): 19 s on 16 vCPUs (AMD EPYC).", "Together these used 13 vCPU-minutes."]}}